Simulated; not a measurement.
{"formula": "Ni3Pt5", "space_group": "Cmmm", "property": "relaxed structure and formation energy", "method": {"name": "r²SCAN", "program": "dft", "known_error": "On magnetic metals in our tests, it missed measured formation enthalpies by 0.08 eV per atom and volumes by 2% on average. Its competing phases and elements may have used any of our builds. Put on one zero, their energies agreed within 0.13 meV per atom in nine of ten, but about one magnetic run in fifty ended in another state."}, "notes": ["A learned potential took the relaxation's first steps, and DFT finished it. No distortion of lower symmetry was looked for, except any that an order of spins or orbitals brings, so the crystal may be unstable against one.", "The values with spin–orbit coupling rest on a further run, with no atom moved and the spins started along c. All the others leave it out.", "The hull is built from a list of measured and predicted phases of these elements, in the same method. Most of those were relaxed by a learned potential and then loosely by DFT, which in a few left the potential's cell as it was.", "In our tests the cohesive energies of 22 transition metals missed by 0.4 eV per atom on average, and a compound carries its elements' errors in proportion.", "The states at the Fermi level are averaged over about 0.1 eV.", "A label such as Ni1 counts that element's sites, in the structure's order.", "The formation energy is relative to ferromagnetic fcc Ni and fcc Pt.", "r²SCAN can give a metal moments that are too large, or that the real one lacks, and can choose the wrong order."], "structure": {"cell": {"a": 7.456, "b": 7.703, "c": 3.83}, "sites": [["Ni", "2a", 0, 0, 0], ["Ni", "4j", 0, 0.2551, 0.5], ["Pt", "2b", 0.5, 0, 0], ["Pt", "4e", 0.25, 0.25, 0], ["Pt", "4h", 0.234, 0, 0.5]], "relaxed_in": "r²SCAN", "before_relaxation": {"source": "a calculated one from the Alexandria database", "space_group": "Cmmm", "cell": {"a": 7.586, "b": 7.793, "c": 3.814}, "sites": [["Ni", "2a", 0, 0, 0], ["Ni", "4j", 0, 0.2523, 0.5], ["Pt", "2b", 0.5, 0, 0], ["Pt", "4e", 0.25, 0.25, 0], ["Pt", "4h", 0.2365, 0, 0.5]]}}, "values": {"formation_energy_eV_per_atom": -0.098, "energy_above_hull_meV_per_atom": 29, "cohesive_energy_eV_per_atom": 5.39, "band_gap_eV": 0.0, "states_at_fermi_level_per_eV_per_atom": 1.18, "unenhanced_sommerfeld_coefficient_mJ_per_K2_per_mol_of_atoms": 2.79, "density_g_per_cm3": 17.38, "volume_Å3_per_atom": 13.75, "magnetic_order": "ferromagnetic", "kind_of_order_is_decided_in_this_method": true, "net_moment_μB_per_formula_unit": 4.61, "formation_energy_with_spin_orbit_eV_per_atom": -0.088, "band_gap_with_spin_orbit_eV": 0.0, "states_at_fermi_level_with_spin_orbit_per_eV_per_atom": 1.2, "dimensions_of_bonding": 3, "is_polar": false, "nearest_neighbours_Å": {"Ni–Pt": 2.59, "Pt–Pt": 2.68}, "neighbours": {"Ni1": "8 Pt (4 at 2.59 and 4 at 2.68 Å) and 4 Ni at 2.74 Å [cuboctahedron]", "Ni2": "10 Pt at 2.63 to 2.74 Å and 2 Ni at 2.74 Å [cuboctahedron]", "Pt1": "8 Pt (4 at 2.68 and 4 at 2.76 Å) and 4 Ni at 2.69 Å [cuboctahedron]", "Pt2": "6 Ni (4 at 2.67 and 2 at 2.68 Å) and 6 Pt (2 at 2.68 and 4 at 2.72 Å) [cuboctahedron]", "Pt3": "6 Ni (2 at 2.59, 2 at 2.63 and 2 at 2.74 Å) and 6 Pt (4 at 2.72 and 2 at 2.76 Å) [cuboctahedron]"}, "lowest_mixture_of_other_formulas": [{"formula": "NiPt2", "space_group": "I4/mmm", "share_of_atoms": 0.75, "formation_energy_eV_per_atom": -0.125, "structure_is_from": "Alexandria"}, {"formula": "NiPt", "space_group": "P4/mmm", "share_of_atoms": 0.25, "formation_energy_eV_per_atom": -0.132, "structure_is_from": "the Materials Project"}], "energy_above_that_mixture_meV_per_atom": 29}, "notes_on_the_results": {"notes": ["Another structure of this formula, one from Alexandria in space group P4/mmm, lies 27 meV per atom below the crystal. That structure has a formation energy of −0.125 eV per atom and 13.7 Å³ per atom, and is listed with 8 atoms in its primitive cell. On its own mesh of k-points, that structure's gap is zero in r²SCAN."]}, "run_times": {"relaxation_and_ground_state": ["The learned potential PET-OMat, first guess at the structure, which DFT may not use (8 atoms): 7 s on 4 vCPUs (AMD EPYC).", "r²SCAN single point, 15 runs: from 8 s (8 atoms, 300 k-points, spin-polarised, light settings) to 8.6 min (16 atoms, 192 k-points, spin-polarised, light settings) on 4 vCPUs, summing to 18 min.", "r²SCAN single point, 3 runs (spin-polarised): from 13 s (8 atoms, 800 k-points) to 70 s (16 atoms, 150 k-points, light settings) on 16 vCPUs (AMD EPYC), summing to 2.0 min.", "r²SCAN single point, 2 runs (16 atoms, spin-polarised): 6 s (448 k-points) and 8 s (192 k-points, light settings) on one H100 GPU.", "r²SCAN relaxation, 3 runs (spin-polarised): from 4 s (8 atoms, 350 k-points, 5 steps) to 6 s (16 atoms, 180 k-points, 6 steps) on one H100 GPU, summing to 14 s.", "r²SCAN relaxation (8 atoms, 896 k-points, spin-polarised, 4 steps): 63 s on 4 vCPUs (Intel Xeon 6975P-C).", "r²SCAN relaxation (16 atoms, 448 k-points, spin-polarised, 4 steps): 47 s on 16 vCPUs (AMD EPYC 9R05).", "r²SCAN single point (8 atoms, 300 k-points, spin-polarised, light settings): 25 s on 4 vCPUs (AMD EPYC 9R45).", "r²SCAN single point (16 atoms, 192 k-points, spin-polarised, light settings): 78 s on 16 vCPUs (AMD EPYC).", "r²SCAN single point with band energies (8 atoms, 896 k-points, bands at 283 k-points, spin-polarised): 4 s on one H100 GPU.", "r²SCAN single point with density of states (8 atoms, 216 k-points, 1,728-point k-mesh for the density of states, spin-polarised): 22 s on 4 vCPUs (AMD EPYC 9R45).", "r²SCAN+SOC single point with density of states (8 atoms, 216 k-points, 1,728-point k-mesh for the density of states): 5.2 min on 4 vCPUs (AMD EPYC 9R45).", "Together these used 2.7 vCPU-hours and 31 s of an H100."]}}